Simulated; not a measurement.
{"material": "Re on GaN(0001)", "family": "contacts to nitride semiconductors", "design": {"semiconductor": "GaN", "face": "(0001)", "contact": "Re"}, "name": "Re on GaN(0001)", "semiconductor": "GaN", "semiconductor_face": "(0001)", "contact": "Re", "contact_structure": "hcp", "contact_space_group": "P6_3/mmc", "spin": "none, so any magnetic order is left out", "terminating_element": null, "segregated_element": null, "method": "Periodic cells of alternating semiconductor and contact, each with two interfaces and its own orientation of the contact, which takes the strain. The learned potential PET-MAD chose each cell's endings and arrangement. Our DFT code then relaxed all but the semiconductor's middle in r²SCAN (PAW, 480 eV). A barrier joins r²SCAN's Fermi level to the bulk's HSE06 band edges through the electrostatic potential in that middle, with spin–orbit coupling in the valence edge. It is the named face's, and the interface energy is the mean of that face's and the opposite one's. The interface energy is against the bulk semiconductor and the strained contact, whose strain energy is the learned potential's, at the chemical potentials given, which are in the middle of any range that is left free, and against the pure element for any added atoms. That with no reservoir has each cell at the potentials that favour it least, of those that the two crystals allow. A relaxation has settled once its forces are under 0.12 eV/Å and the next step promises under 0.03 eV, or once they are under 0.35 eV/Å and two steps have gained under 0.03 eV.", "check_against_measurements": {"summary": "This method failed its comparison with measurements on such contacts. Against published electron barriers of 13 contacts on GaN and AlN, it was 1.16 eV off (root mean square), though studies of n-type and p-type layers differ by more than that among themselves. Within one study, the difference between two contacts was 1.00 eV off, which is worse than the 0.42 eV of predicting none. AlGaN₂, BN, most compounds and interface energies are unchecked. That comparison came before the search was made to favour stoichiometric faces, and a rerun of most of its cases was still worse than predicting none. The calculated gaps of GaN and AlN are 3.15 and 5.61 eV, against a measured 3.43 (Liu et al., MRS Proceedings) and 6.02 (Physical Review B 82, 075208, 2010). So these values are this method's, and aren't known to be a real contact's.", "properties": {}}, "notes": ["on this polar face the barrier is rough, as the potential's slope in the semiconductor's middle is followed in a straight line to the face", "every interface is clean and at 0 K; the search lets the outer 3 to 4 Å of each crystal mix, which for a reactive metal can take up most or all of the contact, as that may be only 11 Å thick", "the search is short and can miss the lowest arrangement, and the barriers have no image lowering or band bending", "the k-mesh is shifted to leave out the zone's centre, so states at a band's very edge aren't sampled; a negative barrier means that the Fermi level lies in the band, and its size is rough", "VASP supplied the band edges' small steps from the k-mesh to the true extrema, and the spin–orbit shift", "in choosing the cells, any more or less N than a stoichiometric face has was priced at whichever end of the semiconductor's range of chemical potentials favours it least", "the search could add or remove outer atoms, so the element that meets the contact needn't be the one that usually ends this face"], "caution": "Some of these results are doubtful; see the notes after them.", "electron_barrier_eV": 1.4, "hole_barrier_eV": 1.76, "hse06_band_gap_eV": 3.15, "interface_energy_J_per_m2": 2.18, "interface_energy_with_no_reservoir_J_per_m2": 2.56, "values_are": "means over the cells", "cells_without_a_result": 0, "barrier_standard_error_eV": 0.26, "barrier_standard_error_is": "from these cells' scatter", "chemical_potentials_against_the_elements_eV": {"Ga": -0.65, "N": -0.65, "Re": 0.0}, "cells": [{"contact_face": "(0001)", "contact_strains_percent": [0.1, 0.1], "area_angstrom2": 26.4, "formula": "Ga26N29Re24", "electron_barrier_eV": 1.14, "hole_barrier_eV": 2.01, "interface_energy_J_per_m2": 1.98, "rough_electron_barrier_at_the_opposite_face_eV": 2.18, "k_mesh": [6, 6, 1], "largest_force_eV_per_angstrom": 0.045, "relaxation_settled": true, "thickest_mixed_layer_angstrom": 0.0, "contact_atoms": 24, "contact_atoms_over_3.6_angstrom_from_the_semiconductors": 12, "structure_from_the_learned_potential": {"lattice_angstrom": [[0.0, 5.523, 0.0], [-4.783, -2.761, 0.0], [2.361, 2.046, 37.035]], "species": ["Re", "Re", "Re", "Re", "Re", "Re", "Re", "Re", "N", "N", "Ga", "Ga", "N", "N", "N", "Ga", "Ga", "Ga", "N", "N", "N", "Ga", "Ga", "Ga", "N", "N", "N", "Ga", "Ga", "Ga", "N", "N", "N", "Ga", "Ga", "Ga", "N", "N", "N", "Ga", "Ga", "Ga", "N", "N", "N", "Ga", "Ga", "Ga", "N", "N", "N", "Ga", "Ga", "Ga", "N", "N", "N", "Ga", "Ga", "Ga", "N", "N", "N", "Re", "Re", "Re", "Re", "Re", "Re", "Re", "Re", "Re", "Re", "Re", "Re", "Re", "Re", "Re", "Re"], "cartesian_positions_angstrom": [[-3.161, -0.67, -14.475], [-3.167, 2.087, -14.356], [-0.736, 0.716, -14.301], [-0.745, 3.459, -14.298], [-2.384, 3.453, -12.169], [-4.768, 2.086, -12.167], [-2.354, 0.723, -12.17], [-0.018, 2.09, -12.017], [-3.152, -0.662, -10.849], [-1.61, 2.106, -10.781], [-1.338, 4.715, -9.964], [-3.441, 1.956, -9.956], [-1.578, -0.912, -8.101], [-3.203, 1.848, -8.094], [-4.779, -0.946, -8.038], [-3.238, -0.038, -7.498], [-1.54, 2.723, -7.501], [0.001, 0.058, -7.404], [-3.173, 0.008, -5.517], [0.0, -0.015, -5.469], [-1.607, 2.77, -5.52], [0.001, 1.851, -4.889], [-1.601, -0.925, -4.869], [-3.179, 1.837, -4.87], [0.0, 1.841, -2.917], [-1.594, -0.92, -2.917], [-3.188, 1.841, -2.917], [-3.188, 0.0, -2.277], [0.0, 0.0, -2.277], [-1.594, 2.761, -2.277], [-3.188, 0.0, -0.32], [0.0, 0.0, -0.32], [-1.594, 2.761, -0.32], [0.0, 1.841, 0.32], [-1.594, -0.92, 0.32], [-3.188, 1.841, 0.32], [0.0, 1.841, 2.277], [-1.594, -0.92, 2.277], [-3.188, 1.841, 2.277], [-3.188, 0.0, 2.917], [0.0, 0.0, 2.917], [-1.594, 2.761, 2.917], [-3.189, -0.0, 4.88], [-0.002, -0.0, 4.867], [-1.596, 2.76, 4.881], [-0.0, 1.833, 5.506], [-1.588, -0.916, 5.506], [-3.197, 1.844, 5.506], [-0.002, 1.822, 7.466], [-3.207, 1.848, 7.466], [-1.581, -0.911, 7.466], [-1.596, 2.762, 8.06], [-3.191, -0.0, 8.067], [-0.002, -0.0, 8.154], [-1.598, 2.76, 9.984], [-3.192, -0.001, 9.998], [-4.786, 2.761, 10.213], [-3.121, 1.806, 10.687], [-0.009, 1.92, 10.688], [-1.664, 4.558, 10.69], [-0.022, 2.704, 12.515], [-2.336, 4.152, 12.516], [-2.434, 1.424, 12.516], [-3.192, 0.0, 13.74], [-0.794, 1.312, 13.746], [-0.745, 4.178, 13.748], [-3.251, 2.788, 13.75], [-2.392, 1.389, 15.943], [-2.376, 4.138, 15.94], [-4.791, -0.014, 15.945], [-4.783, 2.757, 16.055], [-3.185, -0.006, 18.139], [-0.802, 1.386, 18.223], [-3.171, 2.765, 18.2], [-0.804, 4.126, 18.214], [-2.397, 4.138, 20.463], [-4.766, 2.746, 20.432], [-2.402, 1.368, 20.433], [-4.757, -0.001, 20.455]]}, "structure_relaxed_in_r2scan": {"lattice_angstrom": [[0.0, 5.523, 0.0], [-4.783, -2.761, 0.0], [2.376, 2.053, 36.986]], "species": ["Re", "Re", "Re", "Re", "Re", "Re", "Re", "Re", "N", "N", "Ga", "Ga", "N", "N", "N", "Ga", "Ga", "Ga", "N", "N", "N", "Ga", "Ga", "Ga", "N", "N", "N", "Ga", "Ga", "Ga", "N", "N", "N", "Ga", "Ga", "Ga", "N", "N", "N", "Ga", "Ga", "Ga", "N", "N", "N", "Ga", "Ga", "Ga", "N", "N", "N", "Ga", "Ga", "Ga", "N", "N", "N", "Ga", "Ga", "Ga", "N", "N", "N", "Re", "Re", "Re", "Re", "Re", "Re", "Re", "Re", "Re", "Re", "Re", "Re", "Re", "Re", "Re", "Re"], "cartesian_positions_angstrom": [[-3.176, -0.661, -14.386], [-3.201, 2.092, -14.336], [-0.761, 0.708, -14.319], [-0.764, 3.494, -14.306], [-2.405, 3.491, -12.191], [-4.789, 2.095, -12.135], [-2.366, 0.714, -12.184], [-0.02, 2.109, -12.05], [-3.17, -0.649, -10.858], [-1.577, 2.128, -10.798], [-1.348, 4.724, -9.956], [-3.403, 1.974, -9.97], [-1.58, -0.92, -8.102], [-3.202, 1.844, -8.109], [-4.782, -0.947, -8.041], [-3.237, -0.04, -7.494], [-1.545, 2.719, -7.49], [0.002, 0.049, -7.41], [-3.176, 0.006, -5.518], [0.001, -0.014, -5.473], [-1.606, 2.767, -5.516], [0.001, 1.848, -4.887], [-1.601, -0.925, -4.87], [-3.181, 1.836, -4.869], [0.0, 1.841, -2.917], [-1.594, -0.92, -2.917], [-3.188, 1.841, -2.917], [-3.188, 0.0, -2.277], [0.0, 0.0, -2.277], [-1.594, 2.761, -2.277], [-3.188, 0.0, -0.32], [0.0, 0.0, -0.32], [-1.594, 2.761, -0.32], [0.0, 1.841, 0.32], [-1.594, -0.92, 0.32], [-3.188, 1.841, 0.32], [0.0, 1.841, 2.277], [-1.594, -0.92, 2.277], [-3.188, 1.841, 2.277], [-3.188, 0.0, 2.917], [0.0, 0.0, 2.917], [-1.594, 2.761, 2.917], [-3.188, -0.001, 4.88], [0.0, -0.001, 4.865], [-1.594, 2.761, 4.881], [0.0, 1.831, 5.505], [-1.586, -0.916, 5.505], [-3.197, 1.844, 5.505], [-0.0, 1.822, 7.464], [-3.204, 1.849, 7.464], [-1.578, -0.913, 7.464], [-1.594, 2.76, 8.062], [-3.188, -0.001, 8.063], [0.0, -0.001, 8.158], [-1.594, 2.76, 9.99], [-3.189, -0.002, 9.994], [-4.783, 2.759, 10.203], [-3.117, 1.801, 10.692], [-0.003, 1.92, 10.691], [-1.663, 4.558, 10.691], [-0.001, 2.704, 12.526], [-2.345, 4.166, 12.526], [-2.435, 1.405, 12.526], [-3.188, -0.004, 13.76], [-0.79, 1.336, 13.76], [-0.765, 4.169, 13.765], [-3.227, 2.773, 13.765], [-2.389, 1.393, 15.945], [-2.381, 4.132, 15.931], [-4.801, -0.007, 15.938], [-4.785, 2.762, 16.042], [-3.186, 0.005, 18.177], [-0.798, 1.395, 18.187], [-3.184, 2.766, 18.196], [-0.794, 4.151, 18.18], [-2.392, 4.148, 20.44], [-4.781, 2.765, 20.396], [-2.404, 1.383, 20.413], [-4.773, 0.009, 20.406]]}}, {"contact_face": "(0001)", "contact_strains_percent": [1.9, 1.9], "area_angstrom2": 61.6, "formula": "Ga56N58Re54", "electron_barrier_eV": 1.66, "hole_barrier_eV": 1.5, "interface_energy_J_per_m2": 2.39, "rough_electron_barrier_at_the_opposite_face_eV": 0.85, "k_mesh": [4, 4, 1], "largest_force_eV_per_angstrom": 0.065, "relaxation_settled": true, "thickest_mixed_layer_angstrom": 0.0, "contact_atoms": 54, "contact_atoms_over_3.6_angstrom_from_the_semiconductors": 34, "structure_from_the_learned_potential": {"lattice_angstrom": [[-1.594, 8.284, 0.0], [-6.377, -5.523, 0.0], [2.083, 1.789, 34.47]], "species": ["Re", "Re", "Re", "Re", "Re", "Re", "Re", "Re", "Re", "Re", "Re", "Re", "Re", "Re", "Re", "Re", "Re", "Re", "N", "N", "N", "N", "N", "N", "N", "Ga", "Ga", "Ga", "Ga", "Ga", "Ga", "Ga", "N", "N", "N", "N", "N", "N", "N", "Ga", "Ga", "Ga", "Ga", "Ga", "Ga", "Ga", "N", "N", "N", "N", "N", "N", "N", "Ga", "Ga", "Ga", "Ga", "Ga", "Ga", "Ga", "N", "N", "N", "N", "N", "N", "N", "Ga", "Ga", "Ga", "Ga", "Ga", "Ga", "Ga", "N", "N", "N", "N", "N", "N", "N", "Ga", "Ga", "Ga", "Ga", "Ga", "Ga", "Ga", "N", "N", "N", "N", "N", "N", "N", "Ga", "Ga", "Ga", "Ga", "Ga", "Ga", "Ga", "N", "N", "N", "N", "N", "N", "N", "Ga", "Ga", "Ga", "Ga", "Ga", "Ga", "Ga", "N", "N", "N", "N", "N", "N", "Ga", "Ga", "Ga", "Ga", "Ga", "Ga", "Ga", "N", "N", "N", "Re", "Re", "Re", "Re", "Re", "Re", "Re", "Re", "Re", "Re", "Re", "Re", "Re", "Re", "Re", "Re", "Re", "Re", "Re", "Re", "Re", "Re", "Re", "Re", "Re", "Re", "Re", "Re", "Re", "Re", "Re", "Re", "Re", "Re", "Re", "Re"], "cartesian_positions_angstrom": [[-3.18, 5.52, -14.859], [-2.696, 2.761, -14.827], [-6.37, -3.684, -14.843], [-6.936, -0.936, -14.813], [-7.413, 1.793, -14.83], [-4.217, -1.805, -14.827], [-4.777, 0.918, -14.824], [-2.09, -0.025, -14.805], [-5.304, 3.712, -14.812], [-5.691, -2.217, -12.781], [-7.033, 3.275, -12.782], [-2.204, 4.216, -12.68], [-1.604, 1.691, -12.777], [-6.324, 0.424, -12.709], [-3.576, -0.177, -12.706], [-4.427, 2.506, -12.707], [-2.542, 7.015, -12.679], [-4.802, 5.322, -12.683], [-3.182, 5.521, -11.022], [-4.769, -2.732, -10.78], [-7.94, 2.738, -10.782], [-1.617, 2.748, -10.779], [-6.366, 0.051, -10.602], [-3.232, -0.022, -10.6], [-4.732, 2.729, -10.602], [-6.368, -3.684, -10.118], [-1.537, 4.61, -10.054], [-4.793, 4.551, -10.053], [-1.623, -0.882, -10.054], [-6.348, 1.858, -10.009], [-4.805, -0.914, -10.008], [-3.176, 1.811, -10.008], [-6.373, -3.682, -8.163], [-1.61, 4.598, -8.134], [-4.773, 4.621, -8.134], [-1.577, -0.935, -8.135], [-6.374, 1.859, -8.069], [-4.795, -0.93, -8.068], [-3.169, 1.832, -8.068], [-1.582, 2.755, -7.456], [-6.382, 0.01, -7.447], [-4.768, 2.764, -7.447], [-6.372, -5.511, -7.457], [-3.189, -0.011, -7.447], [-4.79, -2.765, -7.456], [-3.185, 5.523, -7.452], [-4.782, -2.77, -5.518], [-6.382, 0.0, -5.509], [-3.184, -0.006, -5.509], [-4.777, 2.766, -5.509], [-0.005, 0.005, -5.519], [-1.585, 2.765, -5.518], [-3.187, 5.523, -5.52], [-6.375, -3.681, -4.857], [-1.593, 4.602, -4.858], [-4.783, -0.923, -4.864], [-6.376, 1.845, -4.863], [-1.592, -0.92, -4.858], [-3.183, 1.841, -4.863], [-4.781, 4.603, -4.858], [-6.377, -3.682, -2.917], [-1.594, 4.602, -2.917], [-4.783, -0.92, -2.917], [-6.377, 1.841, -2.917], [-1.594, -0.92, -2.917], [-3.188, 1.841, -2.917], [-4.783, 4.602, -2.917], [-4.783, -2.761, -2.277], [-6.377, 0.0, -2.277], [-3.188, 0.0, -2.277], [-4.783, 2.761, -2.277], [0.0, 0.0, -2.277], [-1.594, 2.761, -2.277], [-3.188, 5.522, -2.277], [-4.783, -2.761, -0.32], [-6.377, 0.0, -0.32], [-3.188, 0.0, -0.32], [-4.783, 2.761, -0.32], [0.0, 0.0, -0.32], [-1.594, 2.761, -0.32], [-3.188, 5.522, -0.32], [-6.377, -3.682, 0.32], [-1.594, 4.602, 0.32], [-4.783, -0.92, 0.32], [-6.377, 1.841, 0.32], [-1.594, -0.92, 0.32], [-3.188, 1.841, 0.32], [-4.783, 4.602, 0.32], [-6.377, -3.682, 2.277], [-1.594, 4.602, 2.277], [-4.783, -0.92, 2.277], [-6.377, 1.841, 2.277], [-1.594, -0.92, 2.277], [-3.188, 1.841, 2.277], [-4.783, 4.602, 2.277], [-4.783, -2.761, 2.917], [-6.377, 0.0, 2.917], [-3.188, 0.0, 2.917], [-4.783, 2.761, 2.917], [0.0, 0.0, 2.917], [-1.594, 2.761, 2.917], [-3.188, 5.522, 2.917], [-4.793, -2.769, 4.879], [-6.382, -0.003, 4.884], [-3.188, -0.022, 4.865], [-4.766, 2.766, 4.874], [-0.023, 0.018, 4.869], [-1.582, 2.758, 4.871], [-3.19, 5.532, 4.877], [-6.378, -3.678, 5.547], [-1.614, 4.59, 5.504], [-4.774, -0.932, 5.507], [-6.395, 1.866, 5.447], [-1.595, -0.917, 5.538], [-3.161, 1.814, 5.482], [-4.784, 4.62, 5.506], [-6.41, 1.9, 7.378], [-3.138, 1.792, 7.415], [-4.794, 4.614, 7.469], [-1.613, 4.584, 7.468], [-4.784, -0.938, 7.474], [-1.603, -0.92, 7.507], [-4.752, 2.734, 7.897], [-6.388, 0.046, 7.914], [-3.196, 5.516, 8.198], [-3.216, -0.021, 8.216], [-1.613, 8.291, 8.225], [-1.601, 2.759, 8.225], [-4.79, -2.78, 8.256], [-6.382, -3.678, 7.542], [-4.426, 2.507, 9.777], [-6.452, 0.481, 9.782], [-6.436, -3.741, 10.721], [-2.697, 2.772, 10.793], [-7.596, 1.768, 10.815], [-4.202, -1.896, 10.814], [-4.769, 0.824, 10.827], [-2.148, -0.048, 10.819], [-6.99, -1.075, 10.88], [-3.255, 5.528, 10.894], [-5.434, 3.765, 10.9], [-1.622, 1.493, 12.905], [-5.856, -2.223, 12.935], [-6.979, 3.316, 12.948], [-6.416, 0.555, 12.999], [-2.181, 4.241, 12.996], [-2.706, 7.014, 13.006], [-4.3, 2.405, 12.997], [-3.723, -0.365, 12.999], [-4.822, 5.19, 13.011], [-6.938, -0.987, 15.178], [-2.692, 2.7, 15.199], [-6.418, -3.73, 15.193], [-4.818, 0.864, 15.186], [-2.159, -0.026, 15.217], [-7.472, 1.789, 15.215], [-4.299, -1.887, 15.243], [-3.226, 5.471, 15.235], [-5.359, 3.623, 15.191], [-5.895, -2.201, 17.41], [-1.615, 1.498, 17.403], [-6.942, 3.325, 17.379], [-3.747, -0.351, 17.406], [-2.696, 7.012, 17.382], [-6.418, 0.549, 17.378], [-4.82, 5.148, 17.405], [-2.173, 4.24, 17.391], [-4.283, 2.387, 17.39]]}, "structure_relaxed_in_r2scan": {"lattice_angstrom": [[-1.594, 8.284, 0.0], [-6.377, -5.523, 0.0], [2.138, 1.759, 34.55]], "species": ["Re", "Re", "Re", "Re", "Re", "Re", "Re", "Re", "Re", "Re", "Re", "Re", "Re", "Re", "Re", "Re", "Re", "Re", "N", "N", "N", "N", "N", "N", "N", "Ga", "Ga", "Ga", "Ga", "Ga", "Ga", "Ga", "N", "N", "N", "N", "N", "N", "N", "Ga", "Ga", "Ga", "Ga", "Ga", "Ga", "Ga", "N", "N", "N", "N", "N", "N", "N", "Ga", "Ga", "Ga", "Ga", "Ga", "Ga", "Ga", "N", "N", "N", "N", "N", "N", "N", "Ga", "Ga", "Ga", "Ga", "Ga", "Ga", "Ga", "N", "N", "N", "N", "N", "N", "N", "Ga", "Ga", "Ga", "Ga", "Ga", "Ga", "Ga", "N", "N", "N", "N", "N", "N", "N", "Ga", "Ga", "Ga", "Ga", "Ga", "Ga", "Ga", "N", "N", "N", "N", "N", "N", "N", "Ga", "Ga", "Ga", "Ga", "Ga", "Ga", "Ga", "N", "N", "N", "N", "N", "N", "Ga", "Ga", "Ga", "Ga", "Ga", "Ga", "Ga", "N", "N", "N", "Re", "Re", "Re", "Re", "Re", "Re", "Re", "Re", "Re", "Re", "Re", "Re", "Re", "Re", "Re", "Re", "Re", "Re", "Re", "Re", "Re", "Re", "Re", "Re", "Re", "Re", "Re", "Re", "Re", "Re", "Re", "Re", "Re", "Re", "Re", "Re"], "cartesian_positions_angstrom": [[-3.24, 5.502, -14.852], [-2.734, 2.752, -14.867], [-6.422, -3.708, -14.906], [-6.966, -0.915, -14.853], [-7.475, 1.837, -14.879], [-4.281, -1.838, -14.853], [-4.828, 0.918, -14.878], [-2.185, -0.028, -14.894], [-5.346, 3.692, -14.842], [-5.75, -2.228, -12.834], [-7.126, 3.254, -12.794], [-2.237, 4.221, -12.698], [-1.666, 1.706, -12.842], [-6.347, 0.418, -12.722], [-3.588, -0.169, -12.737], [-4.511, 2.5, -12.727], [-2.649, 7.004, -12.823], [-4.912, 5.274, -12.677], [-3.216, 5.496, -10.997], [-4.78, -2.719, -10.76], [-7.913, 2.784, -10.719], [-1.62, 2.735, -10.757], [-6.383, 0.061, -10.604], [-3.235, -0.034, -10.608], [-4.728, 2.724, -10.596], [-6.37, -3.666, -10.103], [-1.562, 4.603, -10.076], [-4.794, 4.556, -10.055], [-1.594, -0.887, -10.109], [-6.351, 1.869, -10.001], [-4.812, -0.906, -10.013], [-3.175, 1.803, -10.012], [-6.374, -3.672, -8.126], [-1.61, 4.6, -8.13], [-4.777, 4.616, -8.118], [-1.578, -0.934, -8.147], [-6.371, 1.856, -8.05], [-4.796, -0.928, -8.06], [-3.17, 1.83, -8.058], [-1.586, 2.76, -7.458], [-6.386, 0.007, -7.453], [-4.766, 2.762, -7.449], [-6.378, -5.512, -7.467], [-3.182, -0.017, -7.462], [-4.788, -2.764, -7.454], [-3.186, 5.528, -7.465], [-4.78, -2.768, -5.506], [-6.382, -0.0, -5.504], [-3.183, -0.007, -5.51], [-4.776, 2.766, -5.502], [-0.006, 0.004, -5.514], [-1.587, 2.767, -5.509], [-3.186, 5.524, -5.518], [-6.376, -3.682, -4.864], [-1.594, 4.603, -4.863], [-4.783, -0.922, -4.87], [-6.378, 1.845, -4.871], [-1.592, -0.921, -4.864], [-3.183, 1.838, -4.87], [-4.779, 4.603, -4.863], [-6.377, -3.682, -2.917], [-1.594, 4.602, -2.917], [-4.783, -0.92, -2.917], [-6.377, 1.841, -2.917], [-1.594, -0.92, -2.917], [-3.188, 1.841, -2.917], [-4.783, 4.602, -2.917], [-4.783, -2.761, -2.277], [-6.377, 0.0, -2.277], [-3.188, 0.0, -2.277], [-4.783, 2.761, -2.277], [0.0, 0.0, -2.277], [-1.594, 2.761, -2.277], [-3.188, 5.522, -2.277], [-4.783, -2.761, -0.32], [-6.377, 0.0, -0.32], [-3.188, 0.0, -0.32], [-4.783, 2.761, -0.32], [0.0, 0.0, -0.32], [-1.594, 2.761, -0.32], [-3.188, 5.522, -0.32], [-6.377, -3.682, 0.32], [-1.594, 4.602, 0.32], [-4.783, -0.92, 0.32], [-6.377, 1.841, 0.32], [-1.594, -0.92, 0.32], [-3.188, 1.841, 0.32], [-4.783, 4.602, 0.32], [-6.377, -3.682, 2.277], [-1.594, 4.602, 2.277], [-4.783, -0.92, 2.277], [-6.377, 1.841, 2.277], [-1.594, -0.92, 2.277], [-3.188, 1.841, 2.277], [-4.783, 4.602, 2.277], [-4.783, -2.761, 2.917], [-6.377, 0.0, 2.917], [-3.188, 0.0, 2.917], [-4.783, 2.761, 2.917], [0.0, 0.0, 2.917], [-1.594, 2.761, 2.917], [-3.188, 5.522, 2.917], [-4.787, -2.765, 4.868], [-6.381, -0.002, 4.876], [-3.187, -0.02, 4.863], [-4.768, 2.767, 4.866], [-0.019, 0.013, 4.861], [-1.588, 2.762, 4.858], [-3.19, 5.532, 4.874], [-6.38, -3.676, 5.528], [-1.614, 4.591, 5.516], [-4.776, -0.932, 5.516], [-6.392, 1.865, 5.461], [-1.594, -0.916, 5.549], [-3.163, 1.817, 5.486], [-4.785, 4.62, 5.518], [-6.394, 1.893, 7.392], [-3.144, 1.792, 7.414], [-4.798, 4.615, 7.478], [-1.619, 4.585, 7.471], [-4.792, -0.934, 7.482], [-1.589, -0.914, 7.515], [-4.743, 2.737, 7.92], [-6.4, 0.039, 7.937], [-3.201, 5.523, 8.22], [-3.209, -0.021, 8.212], [-1.589, 8.317, 8.219], [-1.6, 2.742, 8.221], [-4.815, -2.778, 8.234], [-6.385, -3.671, 7.482], [-4.374, 2.491, 9.817], [-6.437, 0.466, 9.827], [-6.433, -3.764, 10.693], [-2.657, 2.745, 10.855], [-7.556, 1.79, 10.866], [-4.194, -1.928, 10.846], [-4.75, 0.814, 10.858], [-2.15, -0.066, 10.889], [-6.951, -1.062, 10.957], [-3.242, 5.495, 10.906], [-5.412, 3.714, 10.938], [-1.623, 1.473, 12.933], [-5.839, -2.212, 12.946], [-6.972, 3.318, 12.962], [-6.402, 0.555, 12.991], [-2.188, 4.249, 13.01], [-2.683, 6.973, 12.986], [-4.299, 2.408, 12.99], [-3.711, -0.386, 13.01], [-4.798, 5.182, 12.992], [-6.944, -1.015, 15.247], [-2.69, 2.674, 15.262], [-6.404, -3.764, 15.284], [-4.818, 0.821, 15.256], [-2.159, -0.08, 15.257], [-7.471, 1.756, 15.263], [-4.282, -1.92, 15.275], [-3.223, 5.445, 15.259], [-5.346, 3.592, 15.249], [-5.891, -2.203, 17.414], [-1.618, 1.477, 17.401], [-6.934, 3.308, 17.407], [-3.731, -0.364, 17.407], [-2.683, 6.987, 17.396], [-6.408, 0.546, 17.391], [-4.817, 5.134, 17.397], [-2.173, 4.228, 17.392], [-4.283, 2.374, 17.378]]}}], "notes_on_the_results": {"notes": ["in cell 1 the two interfaces together hold much more N than the semiconductor's formula gives, as the search could add and remove atoms; a real contact with less N to draw on could have another barrier", "the search could add or remove atoms at the chemical potentials given, as if from a reservoir, and the interface energy includes what that gained; had the two crystals been their only source, with pure elements left over, the same cells would give 2.56 J/m², or less if those elements reacted in turn"]}, "run_times": ["structure search with the learned potential PET-MAD, 2 runs (79 to 168 atoms): 424 to 708 s each on 16 vCPUs (AMD EPYC).", "r²SCAN relaxation in our DFT code, 2 runs (79 to 168 atoms): 160 to 502 s each on 16 vCPUs (AMD EPYC).", "r²SCAN single point in our DFT code (79 atoms): 284 s on 16 vCPUs (AMD EPYC).", "r²SCAN single point in our DFT code (168 atoms): 344 s on 16 vCPUs (Intel Xeon)."]}